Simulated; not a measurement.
{"formula": "Br2Cl", "space_group": "Cmcm", "property": "band gap", "method": {"name": "HSE06, without phonons or spin–orbit coupling", "program": "dft", "known_error": "In our tests HSE06 closed several narrow gaps, of up to 0.3 eV, and an optical one of 0.75 eV. A zero can also be false where the real crystal has a lower symmetry."}, "notes": ["The calculation keeps the crystal's symmetry, so it could miss a gap that needs orbitals or charges to order, or atoms to pair."], "caution": "The crystal's structure or ground state is in some doubt; see the notes after the results.", "structure": {"cell": {"a": 3.872, "b": 20.052, "c": 4.719}, "sites": [["Br", "4c", 0, 0.0203, 0.25], ["Br", "4c", 0, 0.3456, 0.25], ["Cl", "4c", 0, 0.6827, 0.25]], "relaxed_in": "r²SCAN+rVV10", "starting_structure": "a calculated one from the Alexandria database"}, "values": {"band_gap_eV": 0.0}, "ground_state": {"method": "r²SCAN+rVV10", "program": "dft", "energy_above_hull_meV_per_atom": 122, "band_gap_eV": 0.0, "magnetic_order": "none"}, "notes_on_the_results": {"notes": ["The remaining notes are on the crystal's structure and ground state.", "The crystal lies 122 meV per atom above another structure of this formula, one from our own calculations in space group P-1.", "In our runs, under 1% of the halogen-rich crystals that began from a measured structure were metals without moments. So the real crystal may distort, split its valences or take moments, and have a gap, though HSE06 seldom opened one in such a metal's own structure."]}, "run_times": {"this_property": ["HSE06 single point with band energies (6 atoms, 100 k-points, bands at 6 k-points): 26 s on 16 vCPUs (Intel Xeon)."]}}